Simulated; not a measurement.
{"formula": "BiAsO3", "space_group": "P2_1/c", "property": "band gap under pressure", "method": {"name": "r²SCAN+rVV10, from cells of slightly less and more volume with the shape and atoms relaxed, at 0 K", "program": "dft", "known_error": "In our tests of r²SCAN on nine mostly stiff crystals without moments, the gap's dE/d ln V was on average 1.0 eV from the measured one and its dE/dP 7 meV per GPa, though a soft crystal's error per GPa can be many times that."}, "notes": ["Its molecules, chains or layers are only weakly bound to one another, so the modulus, and any slope per GPa, is rough.", "The slopes leave out spin–orbit coupling, which can change them.", "The remaining notes are on the crystal's structure and ground state.", "Without spin–orbit coupling, a wide gap in r²SCAN+rVV10 of an oxide of Bi is typically within about 10% of the measured edge of absorption.", "With spin–orbit coupling a gap in r²SCAN+rVV10 is usually too narrow, so it needn't be nearer the real one than the gap without."], "caution": "Some of these results are doubtful; see the notes after them.", "values": {"gap_slope_with_pressure_meV_per_GPa": -62.1, "gap_slope_with_log_volume_eV": 2.26, "least_direct_gap_slope_with_log_volume_eV": null, "hydrostatic_bulk_modulus_GPa": 36.4}, "structure": {"cell": {"a": 4.479, "b": 12.333, "c": 6.717, "beta": 126.4}, "sites": [["Bi", "4e", 0.195, 0.1465, 0.1725], ["As", "4e", 0.2698, 0.0793, 0.727], ["O", "4e", 0.0474, 0.5736, 0.6963], ["O", "4e", 0.0908, 0.1907, 0.5185], ["O", "4e", 0.3999, 0.6504, 0.494]], "relaxed_in": "r²SCAN+rVV10", "starting_structure": "a calculated one from the Alexandria database"}, "ground_state": {"method": "r²SCAN+rVV10", "program": "dft", "energy_above_hull_meV_per_atom": 0, "band_gap_eV": 2.96, "band_gap_with_spin_orbit_eV": 2.58, "magnetic_order": "none"}, "notes_on_the_results": {"notes": ["With 2% less and more volume (steps of 0.02 in ln V), and the shape and atoms relaxed, the pressure changes by +0.78 and −0.67 GPa, which is a bulk modulus of 36.4 GPa. Each 1% of volume changes a by 0.28%, b by 0.41% and c by 0.15%, and the angles too.", "The r²SCAN+rVV10 gap changes by −42 meV when squeezed and by +48 meV when stretched, so dE/d ln V is 2.26 eV and dE/dP is −62.1 meV per GPa.", "The least direct gap changes by −8 meV when squeezed and by +17 meV when stretched. Those make no single slope. The squeezed side alone gives a dE/d ln V of 0.41 eV and the stretched side 0.84, and neither counts as a result."]}, "run_times": {"this_property": ["r²SCAN+rVV10 relaxation in a fixed cell, 9 runs (20 atoms, 120 k-points): from 15 s (1 step) to 37 s (7 steps) on 16 vCPUs (AMD EPYC), summing to 3.7 min.", "r²SCAN+rVV10 single point with band energies, 3 runs (20 atoms, 30 k-points): from 8 s (bands at 32 k-points) to 11 s (bands at 31 k-points) on 16 vCPUs (AMD EPYC), summing to 29 s.", "Together these used 66 vCPU-minutes."]}}